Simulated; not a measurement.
{"formula": "Mg2AuAl", "space_group": "P6_3/mmc", "property": "electric field gradients and quadrupole couplings", "method": {"name": "r²SCAN", "program": "dft", "known_error": "These runs use's own PAW data, which differ from the ground state's."}, "notes": ["The gradients are for atoms at rest. Vzz is the tensor's principal value of largest size. A coupling is the size of eQVzz/h, for the isotope's tabulated quadrupole moment Q (Stone, IAEA, INDC(NDS)-0833, 2021).", "Spin–orbit coupling is left out, which can move the gradients at and beside Au. In our tests it moved some heavy elements' by next to nothing, and Bi's in Bi₂Se₃ by over half."], "caution": "Some of these results are doubtful; see the notes after them.", "values": {"sites": {"Mg": {"Vzz_1e21_V_per_m2": -0.44, "asymmetry": 0.0, "isotope": "25Mg", "quadrupole_coupling_size_MHz": 2.09, "highest_NQR_line_MHz": 0.628}, "Au": {"Vzz_1e21_V_per_m2": 8.5, "asymmetry": 0.0, "Vzz_axis": "along c (towards a neighbouring Mg)", "isotope": "197Au", "quadrupole_coupling_size_MHz": 112, "highest_NQR_line_MHz": 56.2}, "Al": {"Vzz_1e21_V_per_m2": 4.73, "asymmetry": 0.0, "isotope": "27Al", "quadrupole_coupling_size_MHz": 16.8, "highest_NQR_line_MHz": 5.03}}}, "structure": {"cell": {"a": 4.483, "c": 8.525}, "sites": [["Mg", "4f", "1/3", "2/3", 0.5813], ["Au", "2c", "1/3", "2/3", 0.25], ["Al", "2b", 0, 0, 0.25]], "relaxed_in": "r²SCAN", "starting_structure": "a calculated one from the Alexandria database"}, "ground_state": {"method": "r²SCAN", "program": "dft", "energy_above_hull_meV_per_atom": 8, "magnetic_order": "none"}, "notes_on_the_results": {"notes": ["By Löwdin's projections in the DFT code, Au's d orbitals hold 9.66 electrons, and dxy + dx²−y² − (dxz + dyz)/2 − dz² is −0.04, with z along the axis of Vzz. These counts move charge from anions to cations, so they compare only between sites with like neighbours, and to about 0.03 electron. A positive imbalance makes Vzz more positive, but uneven p orbitals, which aren't counted, often outweigh it.", "The gradient at Au is less sure than the known error says. Those of linear gold(I) were 11 to 38% too small, and those of square-planar gold(III) up to 1.9 mm/s off, most of all where the measured one is near zero.", "At Mg and Al, a coarser mesh of k-points may change the gradient by up to a quarter, or by 0.04 × 10²¹ V/m² where it is small."]}, "run_times": {"this_property": ["r²SCAN single point with electric field gradients (8 atoms, 3,240 k-points): 33 s on 4 vCPUs (Intel Xeon).", "r²SCAN single point with electric field gradients on a coarser k-mesh as a check (8 atoms, 1,568 k-points): 13 s on 4 vCPUs (Intel Xeon).", "r²SCAN single point (8 atoms, 726 k-points): 12 s on 4 vCPUs (AMD EPYC).", "Together these used 3.9 vCPU-minutes."]}}